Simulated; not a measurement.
{"formula": "TeSO4", "space_group": "Cc", "property": "spin–orbit splittings at the band edges", "method": {"name": "r²SCAN with spin–orbit coupling", "program": "dft", "known_error": "In our tests on 11 semiconductors with no atom heavier than tellurium, r²SCAN's split-off energies were typically 5% under the measured ones (in Carrier and Wei, arXiv:cond-mat/0403409), while its gaps are usually too narrow, and its spin splittings have had only one test against measurement (Sakano et al., arXiv:1205.3005)."}, "notes": ["The bands, and so the gap, were made self-consistent with spin–orbit coupling, with no atom moved.", "Coordinates of k are in the reciprocal axes of the conventional cell.", "The remaining notes are on the crystal's structure and ground state.", "The gap in r²SCAN is typically 20 to 30% too narrow, by our tests.", "With spin–orbit coupling a gap in r²SCAN is usually too narrow, so it needn't be nearer the real one than the gap without."], "values": {"r²SCAN_gap_without_the_coupling_eV": 3.34, "r²SCAN_gap_with_the_coupling_eV": 3.19, "valence_top_at": "zone-boundary point k = (0.5, 0.5, −0.5)", "conduction_bottom_at": "near k = (0.17, 0.33, 0.33)", "valence_spin_splitting_meV": 0, "valence_spin_splitting_coefficient_α_eV_Å": "under 0.05", "conduction_spin_splitting_meV": 130}, "structure": {"cell": {"a": 7.761, "b": 12.311, "c": 4.414, "beta": 120.8}, "sites": [["Te", "4a", 0, 0.1126, 0], ["S", "4a", 0.0228, 0.3736, 0.2621], ["O", "4a", -0.0015, 0.2534, 0.3208], ["O", "4a", 0.2083, 0.368, 0.1815], ["O", "4a", 0.3569, 0.0963, 0.401], ["O", "4a", 0.4788, 0.451, 0.8715]], "relaxed_in": "r²SCAN", "starting_structure": "a calculated one from the Alexandria database"}, "ground_state": {"method": "r²SCAN", "program": "dft", "energy_above_hull_meV_per_atom": 90, "magnetic_order": "none"}, "notes_on_the_results": {"notes": ["Without the coupling, neither edge is a threefold level that lies clear of the other bands, so no split-off energy is given.", "Spins at the valence edge: the band's two branches lie within 1 meV of each other. Near the zone-boundary point k = (0.5, 0.5, −0.5) they have no splitting that is linear in k, or one with a coefficient under 0.05 eV Å. The fit gives about 0.018, which is too small to be resolved here.", "Spins at the conduction edge: the band's two branches lie 131 meV apart. The edge is a valley away from the k-points at which time reversal makes them meet, so it has no linear coefficient. Of such points the band comes nearest to the edge at the zone-boundary point k = (0, 0, 0.5), 79 meV higher, near which its branches part by 2αk, with α of 0.77 eV Å along [1 0 0], 0.22 roughly along [1 0 3], and next to nothing at right angles to both."]}, "run_times": {"this_property": ["r²SCAN+SOC single point with band energies (12 atoms, 54 k-points, with a search for the band edges over many further k-points): 28 s on 16 vCPUs (AMD EPYC)."]}}